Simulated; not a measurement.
{"title": "Al(CH₃)₂* → AlCH₃* + CH₃*, at the two atoms of one dimer (Si–Al(CH₃)₂ and Si–CH₃) on Si₀.₅Ge₀.₅(001)-2×1, strained to the lattice of Si (−2.0%)", "sort": "decomposition of an adsorbed fragment", "process": "epitaxy on Si₀.₅Ge₀.₅ from the vapour, or its doping, pretreatment or contamination", "equation": "Al(CH₃)₂* → AlCH₃* + CH₃*", "surface": "Si₀.₅Ge₀.₅(001)-2×1, strained to the lattice of Si (−2.0%): rows of dimers, eight to a cell. It is clean but for the reacting site. The site is the two atoms of one dimer (Si and Si), of which the first bears Al(CH₃)₂ and the second CH₃. In the equation, * marks a group on the surface.", "series": [{"series": "decomposition of an adsorbed fragment, as the crystal changes (reaction: Al(CH₃)₂* → AlCH₃* + CH₃*; face: (001)-2×1; cover of the other sites: none; other atom's group: CH₃; strain: that of growth on Si; at the two atoms of one dimer (Si–Al(CH₃)₂ and Si–CH₃))", "what_changes": "the crystal", "here": "Si₀.₅Ge₀.₅"}, {"series": "decomposition of an adsorbed fragment, as the reaction changes (crystal: Si₀.₅Ge₀.₅; face: (001)-2×1; cover of the other sites: none; site: the two atoms of one dimer; other atom's group: CH₃; strain: that of growth on Si)", "what_changes": "the reaction", "here": "Al(CH₃)₂* → AlCH₃* + CH₃*, at the two atoms of one dimer (Si–Al(CH₃)₂ and Si–CH₃)"}], "method": {"slab": "The slab has 7 atomic layers, and was built, before its strain, at the weighted mean of the r²SCAN+rVV10 lattice constants of Si and Ge. Its atoms are in one fixed random arrangement, apart from the site's, and other arrangements would give other values. Its lowest two layers are held, as is the underside's ending of H. The top's reconstruction and cover were chosen, and weren't tested against others. For this record DFT relaxed all but the 64 held atoms of the slab's 157 (AlGe₅₅Si₅₇C₃H₄₁), in a periodic cell of 15.37 by 15.37 Å at 90° (2.36 nm²) that is 27.5 Å high.", "dft": "Plane-wave PAW DFT in our DFT code, with a cutoff of 510 eV (around which the plane waves fade out), the single k-point (0.25, 0.25), Gaussian smearing of 0.02 eV and a dipole correction. Structures were converged on r²SCAN+rVV10's own forces, to 0.03 eV/Å unless a doubt says otherwise, by our optimiser, in which a learned potential only chooses the next point. Each energy is then a single point with a search for lower electronic states, magnetic ones included. The values in HSE06-D3(BJ), rev-vdW-DF2 and RPBE are such single points on r²SCAN+rVV10's structures, and not those methods' own minima or saddles. RPBE has no dispersion term, so can put a state that dispersion binds, as it does a large adsorbed molecule, far too high.", "search": "Paths were searched with the potential PET-MAD (PET-MAD-S 1.6, learned from r²SCAN without spin), with D3(BJ) added. From 13 choices of reacting atoms it relaxed 106 poses with the bonds half made, tried to climb from 16 of them to saddles, and drove the bonds from 10 other starts, and found 9 paths, repeats included. The choices were of these sorts: the group's CH₃ moves to a surface Ge atom that is two bonds from its site, and its Al atom bonds to a surface Si atom that is bonded to its site; the group's CH₃ moves to a surface Ge atom that is two bonds from its site, and its Al atom bonds to a surface Si atom that is two bonds from its site; the group's CH₃ moves to a surface Ge atom that is two bonds from its site, and its Al atom bonds to a surface Si atom that is three or more bonds from its site; the group's CH₃ moves to a surface Si atom that is two bonds from its site, and its Al atom bonds to a surface Si atom that is bonded to its site; the group's CH₃ moves to a surface Si atom that is two bonds from its site, and its Al atom bonds to a surface Ge atom that is two bonds from its site; the group's CH₃ moves to a surface Si atom that is two bonds from its site, and its Al atom bonds to a surface Si atom that is three or more bonds from its site; the group's CH₃ moves to a surface Si atom that is three or more bonds from its site, and its Al atom bonds to a surface Si atom that is bonded to its site; the group's CH₃ moves to a surface Si atom that is three or more bonds from its site, and its Al atom bonds to a surface Ge atom that is two bonds from its site; and 2 more. 3 of the lowest paths were then tried in DFT. The record gives one that runs downhill from the gas if there is one, and otherwise the lowest, preferring those without side reactions. Each saddle has a negative curvature in DFT, and was followed down on both sides. A lower path, or another reaction altogether, may exist.", "zero_point_terms": "They are harmonic, from the vibrations of 18 atoms at and around the reacting bonds, with all the others held. Each is for r²SCAN+rVV10's own states, and needn't suit a method whose value is between others.", "warnings": "The optimiser's points go through the program's interface for dynamics, which can warn of a trajectory's energy whenever the search jumps to an unrelated structure. A real change of electronic state at a given structure shows against its single point, and is then listed as a doubt."}, "known_errors": ["This sort of step missed our check against measurements. Against a barrier that we estimated from the measured lifetime of SiH₃ on Si(001) and an assumed prefactor, with zero-point terms added and the lowest of our mechanisms, r²SCAN+rVV10 was 0.34 eV too low (36% of its size). On the same structures the error was 0.34 eV (37%) in HSE06-D3(BJ), 0.53 eV (56%) in rev-vdW-DF2, 0.40 eV (43%) in RPBE.", "In 94 random steps of this kind, a second search with two to four times the tries found a path more than 0.1 eV lower, or one with no barrier, in 6, where barriers averaged 1.0 eV. Six slower ones hadn't ended, and neither search can find a mechanism that wasn't among its routes.", "On our structures, mostly of non-metals, VASP's single points repeated 133 of r²SCAN+rVV10's barriers to 0.008 eV on average (1% of their mean size), and 159 reaction energies to 0.012 eV (1%). A finer k-mesh moved such values by under 0.01 eV on average (under 1%), and by 0.17 eV at most.", "Energies are electronic ones, extrapolated to no smearing, with no zero-point, thermal or entropy terms and no spin–orbit coupling. They hold for this slab and coverage, and the slab's size wasn't varied for this case."], "doubts": ["Some of these results are doubtful; see the notes after them."], "reacting_bonds": {"site_and_mechanism": "the group's CH₃ moves to a surface Si atom that is three or more bonds from its site, and its Al atom bonds to a surface Si atom that is two bonds from its site", "bonds_to_form": ["C150–Si10", "Al149–Si15"], "bonds_to_break": ["Al149–C150"]}, "outcome": "One saddle was found on the path.", "values": [{"quantity": "barrier", "definition": "The energy of the saddle less that of the surface before the step.", "eV": {"r²SCAN+rVV10": 0.45, "HSE06-D3(BJ)": 0.43, "rev-vdW-DF2": 0.47, "RPBE": 0.61}, "agreement": "The slab's 3 methods with dispersion span 0.04 eV, or 9% of r²SCAN+rVV10's value.", "zero_point_term_to_add_eV": {"r²SCAN+rVV10": -0.02}}, {"quantity": "reverse barrier", "definition": "The energy of the saddle less that of the path's end.", "eV": {"r²SCAN+rVV10": 1.3, "HSE06-D3(BJ)": 1.18, "rev-vdW-DF2": 0.95, "RPBE": 1.05}, "agreement": "The slab's 3 methods with dispersion span 0.35 eV, or 27% of r²SCAN+rVV10's value.", "zero_point_term_to_add_eV": {"r²SCAN+rVV10": -0.07}}, {"quantity": "reaction energy", "definition": "The energy of the path's end less that of the surface before the step. It's negative where the step releases energy. The product is the minimum in which this path ends, relaxed again from a start with unpaired spins, and may not be the lowest.", "eV": {"r²SCAN+rVV10": -0.84, "HSE06-D3(BJ)": -0.75, "rev-vdW-DF2": -0.48, "RPBE": -0.44}, "agreement": "The slab's 3 methods with dispersion agree on the sign, and span 0.36 eV, or 43% of r²SCAN+rVV10's value. RPBE, without dispersion, has the same sign as r²SCAN+rVV10.", "zero_point_term_to_add_eV": {"r²SCAN+rVV10": 0.05}}], "rate_constants": {"about": "log₁₀ of rates in s⁻¹ over one saddle at one site, by harmonic transition-state theory. Each takes its method's energies, and r²SCAN+rVV10's quantum vibrations of the atoms that the zero-point terms cover, with those under 50 cm⁻¹ raised to that. The spread is that of the methods with dispersion. It isn't the whole error, since tunnelling, other paths, anharmonic motion and the other atoms' entropy are left out. None is given where a barrier is too low for the theory, or from a molecule that the method binds by under 3kT. They haven't been checked against measurements, and aren't rates of growth or etching.", "tables": [{"of": "From the surface before the step over the saddle.", "rates": [{"celsius": 400, "log10_per_second": {"r²SCAN+rVV10": 9.0, "HSE06-D3(BJ)": 9.2, "rev-vdW-DF2": 8.9, "RPBE": 7.9}, "spread_in_decades": 0.3}, {"celsius": 600, "log10_per_second": {"r²SCAN+rVV10": 9.8, "HSE06-D3(BJ)": 9.9, "rev-vdW-DF2": 9.7, "RPBE": 8.9}, "spread_in_decades": 0.2}, {"celsius": 800, "log10_per_second": {"r²SCAN+rVV10": 10.3, "HSE06-D3(BJ)": 10.4, "rev-vdW-DF2": 10.2, "RPBE": 9.5}, "spread_in_decades": 0.2}, {"celsius": 1000, "log10_per_second": {"r²SCAN+rVV10": 10.6, "HSE06-D3(BJ)": 10.7, "rev-vdW-DF2": 10.5, "RPBE": 10.0}, "spread_in_decades": 0.2}]}, {"of": "Backwards from the path's end over the saddle.", "rates": [{"celsius": 400, "log10_per_second": {"r²SCAN+rVV10": 3.6, "HSE06-D3(BJ)": 4.4, "rev-vdW-DF2": 6.2, "RPBE": 5.4}, "spread_in_decades": 2.6}, {"celsius": 600, "log10_per_second": {"r²SCAN+rVV10": 5.8, "HSE06-D3(BJ)": 6.4, "rev-vdW-DF2": 7.8, "RPBE": 7.2}, "spread_in_decades": 2.0}, {"celsius": 800, "log10_per_second": {"r²SCAN+rVV10": 7.1, "HSE06-D3(BJ)": 7.7, "rev-vdW-DF2": 8.8, "RPBE": 8.3}, "spread_in_decades": 1.7}, {"celsius": 1000, "log10_per_second": {"r²SCAN+rVV10": 8.1, "HSE06-D3(BJ)": 8.5, "rev-vdW-DF2": 9.5, "RPBE": 9.0}, "spread_in_decades": 1.4}]}]}, "notes": ["A separate search over sites and conformers found no product of this equation alone that lies more than 0.05 eV below this path's.", "HSE06-D3(BJ)'s values are less sure, since the program warned of the surface before the step, the saddle and the path's end (dispersion reference change)."], "states": {"about": "All of these are r²SCAN+rVV10's, unless a key names another method. An atom's number is its place in the cell, and a bonded neighbour is any atom within about 1.3 times the sum of the covalent radii, which at a saddle can be a mere contact. Energies count from the surface before the step, with any arriving gas far away. An imaginary wavenumber is from DFT's curvature along a direction that the optimiser's model gave, so its size is a lower limit. Bader's charges are left out where their basins were doubtful, and on a slab with covalent bonds between like atoms, where their signs can mislead. Löwdin's are on another scale, and are too positive by the electrons that their orbitals miss, as their mean shows. Atoms' moments are Hirshfeld's. A slab's gap and edges are those of the whole thin slab at its k-points, surface states and underside included, so they aren't the material's own. Those points omit Γ, so they can overstate even the slab's gap, and serve only to compare states. The dipole is the whole cell's, and is positive where its positive end is on top.", "in_order": [{"state": "the surface before the step", "is": "a minimum", "energy_eV": 0.0, "lengths_Å": {"C150–Si10": 4.24, "Al149–Si15": 2.72, "Al149–C150": 1.96}, "bonded_neighbours_Å": {"Si10": "Si26 2.33, Si9 2.34, Ge22 2.35", "Si15": "Si27 2.37, Si31 2.38, Ge16 2.41, Al149 2.72", "Al149": "C150 1.96, C154 1.96, Si11 2.55, Si15 2.72", "C150": "H152 1.09, H153 1.09, H151 1.10, Al149 1.96"}, "loewdin_charges_e": {"Si10": 0.26, "Si15": -0.11, "Al149": 0.76, "C150": -0.83, "mean of all atoms": 0.03}, "gap_eV": {"r²SCAN+rVV10": 0.79, "HSE06-D3(BJ)": 1.17}, "band_edges_from_the_vacuum_eV": {"r²SCAN+rVV10": {"highest_filled": -5.15, "lowest_empty": -4.37}, "HSE06-D3(BJ)": {"highest_filled": -5.31, "lowest_empty": -4.14}}, "dipole_e_Å": -0.1}, {"state": "the path's start", "is": "a minimum", "energy_eV": 0.0, "lengths_Å": {"C150–Si10": 4.22, "Al149–Si15": 2.73, "Al149–C150": 1.96}}, {"state": "the saddle", "is": "a saddle", "energy_eV": 0.45, "lengths_Å": {"C150–Si10": 2.44, "Al149–Si15": 2.93, "Al149–C150": 2.15}, "angles_deg": {"Al149–C150–Si10": 155, "C150–Al149–Si15": 119}, "imaginary_wavenumber_per_cm": 277, "bonded_neighbours_Å": {"Si10": "Si26 2.32, Si9 2.49, Ge22 2.38", "Si15": "Si27 2.37, Si31 2.40, Ge16 2.44, Al149 2.93", "Al149": "C154 1.95, C150 2.15, Si11 2.48, Si15 2.93", "C150": "H151 1.09, H152 1.09, H153 1.09, Al149 2.15"}, "loewdin_charges_e": {"Si10": 0.32, "Si15": -0.12, "Al149": 0.77, "C150": -0.77, "mean of all atoms": 0.03}, "gap_eV": {"r²SCAN+rVV10": 0.82, "HSE06-D3(BJ)": 1.2}, "dipole_e_Å": 0.18}, {"state": "the path's end", "is": "a minimum", "energy_eV": -0.84, "lengths_Å": {"C150–Si10": 1.88, "Al149–Si15": 2.46, "Al149–C150": 4.28}, "bonded_neighbours_Å": {"Si10": "C150 1.88, Si26 2.36, Si9 2.40, Ge22 2.39", "Si15": "Si31 2.36, Si27 2.37, Ge16 2.45, Al149 2.46", "Al149": "C154 1.95, Si15 2.46, Si11 2.48, Si27 3.00", "C150": "H153 1.09, H152 1.09, H151 1.09, Si10 1.88"}, "loewdin_charges_e": {"Si10": 0.4, "Si15": -0.1, "Al149": 0.66, "C150": -0.72, "mean of all atoms": 0.03}, "moments_muB": {"cell": 0.0, "Si9": 0.57, "Ge16": -0.54}, "gap_eV": {"r²SCAN+rVV10": 0.71, "HSE06-D3(BJ)": 1.04}, "dipole_e_Å": 0.31}]}, "structures": {"about": "Positions in Å of the reacting groups and the atoms that hold them, with the vacuum along +z. The slab is periodic in its plane, so two bonded atoms may be printed a cell apart. The minima and saddles are r²SCAN+rVV10's.", "the path's start": "Si9 0.56 7.78 15.53; Si10 2.80 7.70 14.83; Si11 8.39 7.86 15.43; Si15 8.25 11.40 15.45; Ge16 10.58 11.54 14.86; Ge22 3.76 5.64 14.22; Si26 3.68 9.70 14.02; Si27 7.89 9.61 13.94; Si31 7.78 13.31 14.11; Al149 7.64 9.45 17.27; C150 5.69 9.32 17.46; H151 5.18 9.20 16.49; H152 5.47 8.42 18.05; H153 5.23 10.17 17.97; C154 8.79 9.72 18.84", "the saddle": "Si9 0.72 7.81 15.68; Si10 3.14 7.84 15.09; Si11 8.36 7.79 15.33; Si15 8.10 11.31 15.47; Ge16 10.47 11.51 14.93; Ge22 3.76 5.73 14.16; Si26 3.66 9.76 13.90; Si27 7.87 9.58 13.88; Si31 7.74 13.26 14.12; Al149 7.02 9.05 16.99; C150 5.03 8.37 16.54; H151 5.32 8.17 15.51; H152 4.96 7.51 17.20; H153 4.45 9.26 16.78; C154 7.20 9.46 18.89", "the path's end": "Si9 0.77 7.74 15.19; Si10 3.16 7.74 15.31; Si11 8.40 7.87 15.36; Si15 8.43 11.42 15.32; Ge16 10.88 11.55 15.25; Ge22 3.71 5.72 14.16; Si26 3.70 9.66 14.06; Si27 7.91 9.63 13.86; Si31 7.82 13.35 14.10; Al149 7.57 9.69 16.84; C150 3.77 7.73 17.09; H151 4.86 7.63 17.11; H152 3.35 6.87 17.62; H153 3.50 8.64 17.61; C154 6.34 9.86 18.34"}, "notes_on_the_results": {"doubts": ["A further relaxation, which began with an unpaired electron on each lone dangling bond, lowered the path's end by 0.16 eV in r²SCAN+rVV10, and the values use that form. The way to it wasn't calculated, and any other state with two such bonds may be too high by about as much.", "As relaxed, the surface differs from the surface as it was built and described: it has gained 1 Si–Al bond.", "The search met a form of the surface 0.26 eV below the one that it began from, and energies count from the lower. A state that doesn't share that form may be too high by about as much."]}, "run_times": ["relaxations with the learned potential PET-MAD and D3(BJ) (157 atoms): 149 s on 8 vCPUs (Intel Xeon).", "r²SCAN+rVV10 relaxation in our DFT code, with the learned potential PET-MAD choosing the steps, 22 runs (157 to 159 atoms): 93 to 728 s each on 16 vCPUs (AMD EPYC, Intel Xeon).", "r²SCAN+rVV10 single point in our DFT code, with a search for lower electronic states, 22 runs (157 atoms): 160 to 809 s each on 16 vCPUs (AMD EPYC, AMD EPYC 9755, Intel Xeon).", "search for the step's paths with the learned potential PET-MAD and D3(BJ) (157 atoms): 4,865 s on 16 vCPUs (AMD EPYC).", "r²SCAN+rVV10 search for saddles and their ends in our DFT code, with the learned potential PET-MAD choosing the steps (157 atoms): 2,800 s on 16 vCPUs (Intel Xeon).", "rev-vdW-DF2 single point in our DFT code, with a search for lower electronic states (157 atoms): 341 s on 16 vCPUs (AMD EPYC 9755).", "RPBE single point in our DFT code, with a search for lower electronic states (157 atoms): 115 s on 16 vCPUs (AMD EPYC).", "HSE06-D3(BJ) single point in our DFT code, with a search for lower electronic states (157 atoms): 38 s on one H100.", "rev-vdW-DF2 single points on 2 structures in our DFT code, with a search for lower electronic states (157 atoms): 474 s on 16 vCPUs (AMD EPYC).", "RPBE single points on 2 structures in our DFT code, with a search for lower electronic states (157 atoms): 760 s on 16 vCPUs (AMD EPYC 9755).", "HSE06-D3(BJ) single points on 2 structures in our DFT code, with a search for lower electronic states (157 atoms): 69 s on one H100.", "r²SCAN+rVV10 force constants by finite differences in our DFT code, 3 runs (157 atoms): 2,615 to 5,902 s each on 16 vCPUs (AMD EPYC, Intel Xeon).", "search for the lowest product with the learned potential PET-MAD and D3(BJ) (157 atoms): 671 s on 16 vCPUs (AMD EPYC)."]}